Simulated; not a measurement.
{"material": "NiSi on c-BN(110)", "family": "contacts to nitride semiconductors", "design": {"semiconductor": "c-BN", "face": "(110)", "contact": "NiSi"}, "name": "NiSi on c-BN(110)", "semiconductor": "c-BN", "semiconductor_face": "(110)", "contact": "NiSi", "contact_structure": "MnP type", "contact_space_group": "Pnma", "spin": "none, so any magnetic order is left out", "terminating_element": null, "segregated_element": null, "method": "Periodic cells of alternating semiconductor and contact, each with two interfaces and its own orientation of the contact, which takes the strain. The learned potential PET-MAD chose each cell's endings and arrangement. Our DFT code then relaxed all but the semiconductor's middle in r²SCAN (PAW, 480 eV). A barrier joins r²SCAN's Fermi level to the bulk's HSE06 band edges through the electrostatic potential in that middle, with spin–orbit coupling in the valence edge. It and the interface energy are means of the cell's two interfaces. The interface energy is against the bulk semiconductor and the strained contact, whose strain energy is the learned potential's, at the chemical potentials given, which are in the middle of any range that is left free, and against the pure element for any added atoms. That with no reservoir has each cell at the potentials that favour it least, of those that the two crystals allow. A relaxation has settled once its forces are under 0.12 eV/Å and the next step promises under 0.03 eV, or once they are under 0.35 eV/Å and two steps have gained under 0.03 eV.", "check_against_measurements": {"summary": "This method failed its comparison with measurements on such contacts. Against published electron barriers of 13 contacts on GaN and AlN, it was 1.16 eV off (root mean square), though studies of n-type and p-type layers differ by more than that among themselves. Within one study, the difference between two contacts was 1.00 eV off, which is worse than the 0.42 eV of predicting none. AlGaN₂, BN, most compounds and interface energies are unchecked. That comparison came before the search was made to favour stoichiometric faces, and a rerun of most of its cases was still worse than predicting none. The calculated gaps of GaN and AlN are 3.15 and 5.61 eV, against a measured 3.43 (Liu et al., MRS Proceedings) and 6.02 (Physical Review B 82, 075208, 2010). So these values are this method's, and aren't known to be a real contact's.", "properties": {}}, "notes": ["every interface is clean and at 0 K; the search lets the outer 3 to 4 Å of each crystal mix, which for a reactive metal can take up most or all of the contact, as that may be only 11 Å thick", "the search is short and can miss the lowest arrangement, and the barriers have no image lowering or band bending", "the k-mesh is shifted to leave out the zone's centre, so states at a band's very edge aren't sampled; a negative barrier means that the Fermi level lies in the band, and its size is rough", "VASP supplied the band edges' small steps from the k-mesh to the true extrema, and the spin–orbit shift", "in choosing the cells, any more or less N than a stoichiometric face has was priced at whichever end of the semiconductor's range of chemical potentials favours it least"], "electron_barrier_eV": 2.92, "hole_barrier_eV": 2.87, "hse06_band_gap_eV": 5.78, "interface_energy_J_per_m2": 3.95, "interface_energy_with_no_reservoir_J_per_m2": 4.06, "values_are": "means over the cells", "cells_without_a_result": 0, "barrier_standard_error_eV": 0.16, "barrier_standard_error_is": "from the 0.27 eV by which such a contact's cells usually scatter", "chemical_potentials_against_the_elements_eV": {"B": -1.32, "N": -1.32, "Ni": -0.48, "Si": -0.48}, "cells": [{"contact_face": "(010)", "contact_strains_percent": [0.1, -2.7], "area_angstrom2": 55.4, "formula": "B90N90Ni36Si34", "electron_barrier_eV": 2.8, "hole_barrier_eV": 2.98, "interface_energy_J_per_m2": 4.06, "rough_electron_barriers_at_the_semiconductors_upper_and_lower_faces_from_the_field_in_its_middle_eV": [2.95, 2.64], "k_mesh": [6, 4, 1], "largest_force_eV_per_angstrom": 0.19, "relaxation_settled": true, "thickest_mixed_layer_angstrom": 0.0, "contact_atoms": 70, "contact_atoms_over_3.6_angstrom_from_the_semiconductors": 47, "structure_from_the_learned_potential": {"lattice_angstrom": [[5.11, 0.0, 0.0], [0.0, 10.84, 0.0], [-2.274, 2.481, 34.897]], "species": ["Si", "Ni", "Ni", "Ni", "Si", "Si", "Ni", "Si", "Ni", "Si", "Si", "Si", "Ni", "Ni", "Ni", "N", "B", "N", "N", "N", "N", "B", "B", "N", "B", "B", "B", "B", "N", "N", "N", "B", "N", "B", "N", "N", "B", "B", "B", "N", "N", "N", "N", "B", "B", "B", "N", "N", "B", "B", "B", "B", "B", "N", "B", "N", "N", "N", "N", "B", "B", "B", "N", "N", "N", "B", "B", "N", "B", "N", "B", "B", "N", "N", "B", "N", "N", "N", "N", "N", "N", "B", "B", "B", "B", "B", "B", "N", "N", "N", "N", "N", "N", "B", "B", "B", "B", "B", "B", "N", "N", "N", "N", "N", "N", "B", "B", "B", "B", "B", "B", "N", "N", "N", "N", "N", "N", "B", "B", "B", "B", "B", "B", "N", "N", "N", "N", "N", "N", "B", "B", "B", "B", "B", "B", "N", "N", "N", "N", "N", "N", "B", "B", "B", "B", "B", "B", "N", "B", "N", "B", "B", "B", "B", "N", "N", "N", "N", "B", "B", "N", "B", "N", "B", "N", "N", "B", "B", "B", "N", "N", "N", "B", "B", "N", "B", "N", "B", "B", "N", "N", "B", "N", "B", "B", "B", "B", "N", "B", "N", "N", "B", "N", "N", "N", "Ni", "Si", "Ni", "Si", "Si", "Ni", "Ni", "Si", "Ni", "Ni", "Si", "Ni", "Si", "Si", "Ni", "Si", "Si", "Ni", "Ni", "Si", "Si", "Ni", "Ni", "Ni", "Ni", "Si", "Si", "Si", "Si", "Ni", "Ni", "Si", "Si", "Ni", "Ni", "Si", "Si", "Ni", "Ni", "Ni", "Ni", "Si", "Si", "Si", "Si", "Ni", "Ni", "Si", "Si", "Ni", "Ni", "Si", "Si", "Ni", "Ni"], "cartesian_positions_angstrom": [[3.739, 9.371, -13.195], [0.413, 7.915, -13.151], [2.977, 7.233, -13.064], [2.8, 1.672, -12.979], [3.828, 3.892, -12.946], [1.222, 5.761, -12.93], [0.32, 2.266, -12.912], [1.072, 0.033, -12.925], [2.556, 10.103, -11.482], [4.2, 0.814, -11.414], [2.115, 3.165, -11.369], [4.682, 6.909, -11.342], [2.932, 5.336, -11.369], [-0.032, 9.408, -11.272], [0.303, 4.39, -11.288], [2.552, 2.605, -9.635], [3.914, 1.789, -9.606], [5.101, 6.301, -9.558], [2.549, 6.238, -9.539], [0.04, 2.708, -9.534], [2.553, 9.87, -9.526], [1.28, 5.474, -9.512], [3.813, 5.467, -9.459], [5.114, 9.888, -9.44], [1.27, 9.154, -9.384], [3.843, 9.141, -9.401], [1.269, 1.964, -9.306], [2.557, 7.212, -8.322], [1.288, 8.088, -8.316], [3.837, 4.466, -8.316], [3.834, 8.088, -8.316], [2.565, 3.608, -8.305], [1.281, 4.488, -8.312], [2.573, 0.005, -8.298], [3.839, 0.895, -8.299], [1.28, 0.882, -8.305], [0.009, 7.227, -8.292], [5.116, 3.602, -8.283], [5.099, 0.024, -8.268], [0.002, 6.305, -7.032], [2.556, 6.308, -7.034], [2.554, 2.705, -7.031], [2.554, 9.929, -7.02], [1.286, 5.411, -7.004], [3.835, 1.803, -7.01], [3.828, 5.414, -7.008], [0.002, 9.935, -7.009], [0.003, 2.701, -7.003], [1.277, 9.033, -6.997], [3.833, 9.031, -6.99], [1.28, 1.816, -6.971], [0.001, 7.217, -5.738], [2.56, 7.217, -5.745], [1.281, 8.122, -5.751], [2.552, 3.617, -5.739], [3.835, 8.12, -5.747], [1.276, 4.512, -5.746], [3.831, 4.516, -5.75], [3.828, 0.904, -5.743], [5.111, 3.61, -5.729], [5.104, 0.001, -5.73], [2.558, -0.004, -5.734], [1.277, 0.902, -5.74], [-0.003, 6.315, -4.471], [2.557, 2.708, -4.476], [1.278, 9.03, -4.463], [3.827, 5.425, -4.464], [2.548, 6.319, -4.473], [3.83, 9.028, -4.466], [-0.004, 9.93, -4.47], [1.276, 5.42, -4.467], [3.832, 1.806, -4.462], [5.112, 2.702, -4.466], [2.555, 9.929, -4.469], [1.284, 1.807, -4.456], [3.832, 4.517, -3.194], [3.832, 8.13, -3.194], [3.832, 0.903, -3.194], [1.278, 4.517, -3.194], [1.278, 8.13, -3.194], [1.278, 0.903, -3.194], [0.0, 7.227, -3.194], [0.0, 0.0, -3.194], [0.0, 3.613, -3.194], [2.555, 7.227, -3.194], [2.555, 0.0, -3.194], [2.555, 3.613, -3.194], [0.0, 6.323, -1.916], [0.0, 9.936, -1.916], [0.0, 2.71, -1.916], [2.555, 6.323, -1.916], [2.555, 9.936, -1.916], [2.555, 2.71, -1.916], [1.278, 9.033, -1.916], [1.278, 1.807, -1.916], [1.278, 5.42, -1.916], [3.832, 9.033, -1.916], [3.832, 1.807, -1.916], [3.832, 5.42, -1.916], [1.278, 8.13, -0.639], [1.278, 0.903, -0.639], [1.278, 4.517, -0.639], [3.832, 8.13, -0.639], [3.832, 0.903, -0.639], [3.832, 4.517, -0.639], [2.555, 0.0, -0.639], [2.555, 3.613, -0.639], [2.555, 7.227, -0.639], [5.11, 0.0, -0.639], [5.11, 3.613, -0.639], [5.11, 7.227, -0.639], [2.555, 9.936, 0.639], [2.555, 2.71, 0.639], [2.555, 6.323, 0.639], [0.0, 9.936, 0.639], [0.0, 2.71, 0.639], [0.0, 6.323, 0.639], [3.832, 1.807, 0.639], [3.832, 5.42, 0.639], [3.832, 9.033, 0.639], [1.278, 1.807, 0.639], [1.278, 5.42, 0.639], [1.278, 9.033, 0.639], [3.832, 0.903, 1.916], [3.832, 4.517, 1.916], [3.832, 8.13, 1.916], [1.278, 0.903, 1.916], [1.278, 4.517, 1.916], [1.278, 8.13, 1.916], [0.0, 3.613, 1.916], [0.0, 7.227, 1.916], [0.0, 0.0, 1.916], [2.555, 3.613, 1.916], [2.555, 7.227, 1.916], [2.555, 0.0, 1.916], [0.0, 2.71, 3.194], [0.0, 6.323, 3.194], [0.0, 9.936, 3.194], [2.555, 2.71, 3.194], [2.555, 6.323, 3.194], [2.555, 9.936, 3.194], [1.278, 5.42, 3.194], [1.278, 9.033, 3.194], [1.278, 1.807, 3.194], [3.832, 5.42, 3.194], [3.832, 9.033, 3.194], [3.832, 1.807, 3.194], [1.274, 4.507, 4.457], [2.55, 3.61, 4.459], [3.831, 4.509, 4.473], [2.554, 7.231, 4.457], [0.001, 3.604, 4.468], [5.111, -0.002, 4.474], [-0.003, 7.227, 4.461], [1.269, 8.129, 4.473], [3.83, 8.132, 4.476], [3.834, 0.898, 4.482], [1.28, 0.897, 4.483], [2.558, -0.002, 4.473], [3.838, 5.435, 5.707], [2.553, 6.322, 5.723], [1.28, 5.416, 5.718], [-0.001, 6.318, 5.733], [1.273, 1.805, 5.737], [0.0, 2.7, 5.75], [2.563, 2.702, 5.749], [1.27, 9.029, 5.737], [3.832, 9.03, 5.739], [3.832, 1.805, 5.738], [5.099, 9.939, 5.77], [2.55, 9.929, 5.774], [1.302, 4.509, 6.994], [2.569, 3.639, 6.997], [2.558, 7.209, 7.009], [1.255, 8.089, 7.018], [0.028, 3.639, 7.019], [3.84, 8.09, 7.026], [0.021, 7.185, 7.019], [5.085, 0.012, 7.04], [3.861, 4.52, 7.04], [3.813, 0.886, 7.062], [2.539, 0.001, 7.06], [1.275, 0.87, 7.078], [3.89, 5.616, 8.076], [1.261, 1.923, 8.175], [3.774, 9.031, 8.193], [3.843, 1.931, 8.215], [0.006, 2.695, 8.222], [1.187, 9.017, 8.225], [2.616, 6.289, 8.245], [2.548, 2.725, 8.309], [1.362, 5.404, 8.292], [2.486, 9.829, 8.306], [5.023, 9.902, 8.325], [0.062, 6.272, 8.343], [0.452, 7.705, 9.826], [1.887, 4.028, 9.826], [3.087, 7.135, 9.964], [4.796, 0.029, 10.004], [2.261, 9.137, 10.088], [0.453, 2.169, 10.105], [3.06, 1.476, 10.119], [1.424, 6.424, 11.578], [0.622, 9.628, 11.621], [3.116, 4.921, 11.621], [4.089, 8.062, 11.664], [3.193, 10.329, 11.682], [3.989, 2.837, 11.677], [1.454, 0.992, 11.711], [0.62, 4.221, 11.737], [4.779, 0.005, 13.377], [4.739, 5.454, 13.316], [3.048, 6.93, 13.368], [3.084, 1.529, 13.353], [2.224, 9.112, 13.367], [2.202, 3.718, 13.352], [0.527, 7.632, 13.364], [0.513, 2.189, 13.42], [0.612, 9.634, 15.077], [0.6, 4.248, 15.048], [1.454, 6.418, 15.066], [1.487, 0.971, 15.072], [4.03, 8.126, 15.069], [4.013, 2.753, 15.059], [3.171, 10.315, 15.077], [3.154, 4.924, 15.057], [4.766, 0.012, 16.766], [4.759, 5.439, 16.764], [3.066, 6.927, 16.777], [3.08, 1.529, 16.756], [2.216, 9.088, 16.763], [2.201, 3.734, 16.766], [0.512, 7.61, 16.782], [0.524, 2.206, 16.753], [0.616, 9.607, 18.453], [0.609, 4.263, 18.465], [1.469, 6.432, 18.512], [1.47, 0.953, 18.42], [4.033, 8.101, 18.51], [4.011, 2.789, 18.417], [3.167, 10.296, 18.452], [3.157, 4.941, 18.496], [4.797, 0.015, 20.118], [4.741, 5.397, 20.227], [3.089, 6.942, 20.265], [3.077, 1.531, 20.069], [2.217, 9.11, 20.179], [2.189, 3.7, 20.199], [0.528, 7.578, 20.242], [0.489, 2.229, 20.04]]}, "structure_relaxed_in_r2scan": {"lattice_angstrom": [[5.11, 0.0, 0.0], [0.0, 10.84, 0.0], [-2.18, 2.465, 34.872]], "species": ["Si", "Ni", "Ni", "Ni", "Si", "Si", "Ni", "Si", "Ni", "Si", "Si", "Si", "Ni", "Ni", "Ni", "N", "B", "N", "N", "N", "N", "B", "B", "N", "B", "B", "B", "B", "N", "N", "N", "B", "N", "B", "N", "N", "B", "B", "B", "N", "N", "N", "N", "B", "B", "B", "N", "N", "B", "B", "B", "B", "B", "N", "B", "N", "N", "N", "N", "B", "B", "B", "N", "N", "N", "B", "B", "N", "B", "N", "B", "B", "N", "N", "B", "N", "N", "N", "N", "N", "N", "B", "B", "B", "B", "B", "B", "N", "N", "N", "N", "N", "N", "B", "B", "B", "B", "B", "B", "N", "N", "N", "N", "N", "N", "B", "B", "B", "B", "B", "B", "N", "N", "N", "N", "N", "N", "B", "B", "B", "B", "B", "B", "N", "N", "N", "N", "N", "N", "B", "B", "B", "B", "B", "B", "N", "N", "N", "N", "N", "N", "B", "B", "B", "B", "B", "B", "N", "B", "N", "B", "B", "B", "B", "N", "N", "N", "N", "B", "B", "N", "B", "N", "B", "N", "N", "B", "B", "B", "N", "N", "N", "B", "B", "N", "B", "N", "B", "B", "N", "N", "B", "N", "B", "B", "B", "B", "N", "B", "N", "N", "B", "N", "N", "N", "Ni", "Si", "Ni", "Si", "Si", "Ni", "Ni", "Si", "Ni", "Ni", "Si", "Ni", "Si", "Si", "Ni", "Si", "Si", "Ni", "Ni", "Si", "Si", "Ni", "Ni", "Ni", "Ni", "Si", "Si", "Si", "Si", "Ni", "Ni", "Si", "Si", "Ni", "Ni", "Si", "Si", "Ni", "Ni", "Ni", "Ni", "Si", "Si", "Si", "Si", "Ni", "Ni", "Si", "Si", "Ni", "Ni", "Si", "Si", "Ni", "Ni"], "cartesian_positions_angstrom": [[3.73, 9.326, -13.188], [0.371, 7.862, -13.137], [2.908, 7.227, -13.045], [2.788, 1.704, -13.001], [3.829, 3.916, -12.903], [1.138, 5.738, -12.876], [0.295, 2.272, -12.937], [1.038, 0.06, -12.875], [2.545, 10.049, -11.498], [4.159, 0.812, -11.439], [2.1, 3.166, -11.382], [4.594, 7.057, -11.258], [2.879, 5.341, -11.353], [-0.046, 9.435, -11.278], [0.262, 4.315, -11.21], [2.542, 2.606, -9.65], [3.911, 1.805, -9.625], [5.08, 6.329, -9.557], [2.539, 6.249, -9.541], [0.039, 2.729, -9.553], [2.554, 9.893, -9.517], [1.265, 5.484, -9.551], [3.808, 5.453, -9.499], [5.115, 9.91, -9.428], [1.267, 9.163, -9.423], [3.848, 9.134, -9.446], [1.263, 1.975, -9.315], [2.553, 7.221, -8.349], [1.278, 8.102, -8.323], [3.83, 4.478, -8.319], [3.831, 8.103, -8.313], [2.552, 3.623, -8.323], [1.274, 4.504, -8.322], [2.572, 0.022, -8.322], [3.839, 0.919, -8.306], [1.279, 0.91, -8.296], [-0.003, 7.233, -8.306], [5.112, 3.617, -8.303], [5.098, 0.04, -8.289], [-0.002, 6.309, -7.029], [2.556, 6.313, -7.03], [2.553, 2.712, -7.035], [2.556, 9.938, -7.024], [1.282, 5.417, -7.029], [3.834, 1.809, -7.028], [3.827, 5.412, -7.02], [0.001, 9.939, -7.008], [0.001, 2.71, -7.008], [1.279, 9.034, -7.017], [3.832, 9.033, -7.015], [1.277, 1.82, -6.984], [0.001, 7.221, -5.754], [2.557, 7.222, -5.755], [1.279, 8.126, -5.748], [2.555, 3.619, -5.75], [3.834, 8.126, -5.746], [1.278, 4.517, -5.746], [3.833, 4.514, -5.742], [3.83, 0.904, -5.746], [5.111, 3.613, -5.743], [5.108, -0.001, -5.742], [2.558, -0.003, -5.748], [1.28, 0.904, -5.737], [0.002, 6.324, -4.473], [2.555, 2.712, -4.474], [1.279, 9.034, -4.468], [3.834, 5.423, -4.468], [2.556, 6.323, -4.472], [3.834, 9.034, -4.467], [0.001, 9.937, -4.468], [1.279, 5.421, -4.469], [3.832, 1.807, -4.47], [5.109, 2.711, -4.466], [2.557, 9.937, -4.471], [1.278, 1.81, -4.462], [3.832, 4.517, -3.194], [3.832, 8.13, -3.194], [3.832, 0.903, -3.194], [1.278, 4.517, -3.194], [1.278, 8.13, -3.194], [1.278, 0.903, -3.194], [0.0, 7.227, -3.194], [0.0, 0.0, -3.194], [0.0, 3.613, -3.194], [2.555, 7.227, -3.194], [2.555, 0.0, -3.194], [2.555, 3.613, -3.194], [0.0, 6.323, -1.916], [0.0, 9.936, -1.916], [0.0, 2.71, -1.916], [2.555, 6.323, -1.916], [2.555, 9.936, -1.916], [2.555, 2.71, -1.916], [1.278, 9.033, -1.916], [1.278, 1.807, -1.916], [1.278, 5.42, -1.916], [3.832, 9.033, -1.916], [3.832, 1.807, -1.916], [3.832, 5.42, -1.916], [1.278, 8.13, -0.639], [1.278, 0.903, -0.639], [1.278, 4.517, -0.639], [3.832, 8.13, -0.639], [3.832, 0.903, -0.639], [3.832, 4.517, -0.639], [2.555, 0.0, -0.639], [2.555, 3.613, -0.639], [2.555, 7.227, -0.639], [5.11, 0.0, -0.639], [5.11, 3.613, -0.639], [5.11, 7.227, -0.639], [2.555, 9.936, 0.639], [2.555, 2.71, 0.639], [2.555, 6.323, 0.639], [0.0, 9.936, 0.639], [0.0, 2.71, 0.639], [0.0, 6.323, 0.639], [3.832, 1.807, 0.639], [3.832, 5.42, 0.639], [3.832, 9.033, 0.639], [1.278, 1.807, 0.639], [1.278, 5.42, 0.639], [1.278, 9.033, 0.639], [3.832, 0.903, 1.916], [3.832, 4.517, 1.916], [3.832, 8.13, 1.916], [1.278, 0.903, 1.916], [1.278, 4.517, 1.916], [1.278, 8.13, 1.916], [0.0, 3.613, 1.916], [0.0, 7.227, 1.916], [0.0, 0.0, 1.916], [2.555, 3.613, 1.916], [2.555, 7.227, 1.916], [2.555, 0.0, 1.916], [0.0, 2.71, 3.194], [0.0, 6.323, 3.194], [0.0, 9.936, 3.194], [2.555, 2.71, 3.194], [2.555, 6.323, 3.194], [2.555, 9.936, 3.194], [1.278, 5.42, 3.194], [1.278, 9.033, 3.194], [1.278, 1.807, 3.194], [3.832, 5.42, 3.194], [3.832, 9.033, 3.194], [3.832, 1.807, 3.194], [1.279, 4.511, 4.456], [2.556, 3.61, 4.463], [3.838, 4.511, 4.463], [2.555, 7.23, 4.466], [0.005, 3.604, 4.472], [5.108, -0.005, 4.486], [0.004, 7.23, 4.468], [1.276, 8.134, 4.466], [3.833, 8.131, 4.466], [3.832, 0.896, 4.478], [1.279, 0.895, 4.477], [2.556, -0.008, 4.487], [3.843, 5.434, 5.712], [2.559, 6.326, 5.722], [1.286, 5.422, 5.725], [0.005, 6.322, 5.73], [1.276, 1.804, 5.748], [0.004, 2.702, 5.749], [2.563, 2.709, 5.736], [1.271, 9.032, 5.751], [3.829, 9.032, 5.75], [3.829, 1.805, 5.758], [5.101, 9.938, 5.774], [2.548, 9.933, 5.775], [1.308, 4.53, 6.98], [2.57, 3.653, 6.986], [2.56, 7.217, 7.019], [1.258, 8.101, 7.015], [0.038, 3.648, 7.035], [3.836, 8.097, 7.018], [0.023, 7.202, 7.03], [5.069, 0.011, 7.073], [3.873, 4.53, 7.016], [3.804, 0.902, 7.08], [2.531, 0.003, 7.089], [1.264, 0.882, 7.071], [3.909, 5.604, 8.079], [1.27, 1.93, 8.19], [3.757, 8.99, 8.25], [3.837, 1.946, 8.29], [0.011, 2.708, 8.227], [1.184, 9.011, 8.251], [2.638, 6.287, 8.232], [2.548, 2.788, 8.248], [1.377, 5.394, 8.304], [2.481, 9.832, 8.289], [5.019, 9.901, 8.342], [0.084, 6.275, 8.334], [0.561, 7.665, 9.879], [1.95, 3.943, 9.765], [3.178, 7.152, 9.919], [4.857, -0.044, 10.012], [2.348, 9.165, 10.045], [0.497, 2.111, 10.087], [3.163, 1.358, 10.227], [1.486, 6.429, 11.564], [0.7, 9.563, 11.664], [3.181, 4.948, 11.541], [4.14, 8.022, 11.665], [3.267, 10.233, 11.736], [4.033, 2.871, 11.603], [1.502, 0.907, 11.679], [0.683, 4.226, 11.686], [4.844, -0.001, 13.354], [4.8, 5.414, 13.292], [3.113, 6.883, 13.381], [3.136, 1.536, 13.273], [2.299, 9.044, 13.38], [2.253, 3.733, 13.293], [0.586, 7.585, 13.381], [0.571, 2.172, 13.368], [0.672, 9.623, 15.058], [0.655, 4.208, 15.037], [1.519, 6.367, 15.065], [1.552, 0.969, 15.027], [4.089, 8.109, 15.06], [4.06, 2.712, 15.009], [3.231, 10.304, 15.052], [3.215, 4.879, 15.053], [4.826, -0.01, 16.748], [4.816, 5.415, 16.747], [3.126, 6.912, 16.775], [3.138, 1.5, 16.739], [2.278, 9.078, 16.748], [2.264, 3.685, 16.754], [0.574, 7.588, 16.768], [0.576, 2.172, 16.729], [0.676, 9.6, 18.442], [0.665, 4.233, 18.452], [1.517, 6.404, 18.502], [1.533, 0.944, 18.415], [4.09, 8.099, 18.506], [4.07, 2.747, 18.42], [3.226, 10.278, 18.444], [3.212, 4.906, 18.475], [4.856, -0.006, 20.12], [4.794, 5.384, 20.195], [3.139, 6.914, 20.242], [3.138, 1.501, 20.085], [2.255, 9.086, 20.18], [2.277, 3.667, 20.181], [0.577, 7.549, 20.251], [0.563, 2.201, 20.049]]}}, {"contact_face": "(111)", "contact_strains_percent": [2.8, -5.7], "area_angstrom2": 36.9, "formula": "B52N52Ni21Si19", "electron_barrier_eV": 2.81, "hole_barrier_eV": 2.97, "interface_energy_J_per_m2": 3.9, "rough_electron_barriers_at_the_semiconductors_upper_and_lower_faces_from_the_field_in_its_middle_eV": [3.12, 2.5], "k_mesh": [4, 4, 1], "largest_force_eV_per_angstrom": 0.329, "relaxation_settled": true, "thickest_mixed_layer_angstrom": 0.0, "contact_atoms": 40, "contact_atoms_over_3.6_angstrom_from_the_semiconductors": 24, "structure_from_the_learned_potential": {"lattice_angstrom": [[5.11, 3.613, 0.0], [-5.11, 3.613, 0.0], [-0.75, -2.773, 30.166]], "species": ["Ni", "Si", "Si", "Si", "Ni", "Ni", "Ni", "Si", "Si", "Si", "Ni", "Ni", "N", "N", "B", "N", "B", "N", "B", "B", "N", "N", "N", "B", "B", "B", "B", "N", "N", "N", "B", "N", "B", "B", "N", "B", "N", "N", "N", "N", "B", "B", "B", "B", "N", "N", "N", "N", "B", "B", "B", "B", "N", "N", "N", "N", "B", "B", "B", "B", "N", "N", "N", "N", "B", "B", "B", "B", "N", "N", "N", "N", "B", "B", "B", "B", "N", "N", "N", "N", "B", "B", "B", "B", "N", "N", "B", "B", "N", "B", "B", "N", "B", "B", "N", "B", "N", "B", "N", "N", "B", "N", "N", "N", "B", "B", "N", "B", "B", "B", "B", "B", "N", "N", "N", "N", "Ni", "Ni", "Ni", "Si", "Ni", "Si", "Si", "Ni", "Si", "Ni", "Ni", "Si", "Ni", "Si", "Si", "Ni", "Si", "Ni", "Ni", "Si", "Ni", "Si", "Si", "Ni", "Si", "Ni", "Ni", "Si"], "cartesian_positions_angstrom": [[-0.245, 0.553, -11.521], [-0.035, 2.75, -11.226], [2.635, 3.226, -10.953], [0.431, 5.677, -10.87], [-2.36, 1.898, -10.856], [-1.367, 4.21, -10.07], [1.445, 1.726, -9.654], [-0.422, 0.473, -9.238], [-2.882, 3.223, -8.808], [0.265, 3.387, -8.719], [0.318, 5.593, -8.694], [2.538, 4.094, -8.574], [-0.012, 2.65, -7.037], [2.573, 2.686, -7.024], [-1.308, 1.796, -6.999], [-2.559, 2.684, -7.007], [1.308, 1.9, -6.929], [0.003, 6.241, -6.901], [1.271, 5.439, -6.897], [-1.27, 5.551, -6.832], [1.279, 0.89, -5.793], [-1.287, 4.478, -5.773], [3.831, 4.492, -5.757], [0.006, 0.013, -5.744], [-2.559, 3.614, -5.751], [-0.007, 3.591, -5.746], [2.562, 3.6, -5.728], [1.281, 4.46, -5.737], [-0.005, 2.699, -4.476], [-2.562, 2.709, -4.481], [-1.285, 1.805, -4.456], [2.556, 2.703, -4.465], [1.278, 1.806, -4.45], [1.274, 5.413, -4.448], [-0.001, 6.325, -4.467], [-1.276, 5.422, -4.441], [1.278, 4.517, -3.194], [-1.278, 4.517, -3.194], [-1.278, 0.903, -3.194], [1.278, 0.903, -3.194], [-2.555, 3.613, -3.194], [0.0, 0.0, -3.194], [0.0, 3.613, -3.194], [2.555, 3.613, -3.194], [-2.555, 2.71, -1.916], [0.0, 6.323, -1.916], [0.0, 2.71, -1.916], [2.555, 2.71, -1.916], [-1.278, 5.42, -1.916], [1.278, 1.807, -1.916], [1.278, 5.42, -1.916], [-1.278, 1.807, -1.916], [-1.278, 4.517, -0.639], [1.278, 0.903, -0.639], [1.278, 4.517, -0.639], [-1.278, 0.903, -0.639], [-5.11, 3.613, -0.639], [2.555, 3.613, -0.639], [-2.555, 3.613, -0.639], [0.0, 3.613, -0.639], [0.0, 6.323, 0.639], [2.555, 2.71, 0.639], [-2.555, 2.71, 0.639], [0.0, 2.71, 0.639], [1.278, 1.807, 0.639], [-1.278, 1.807, 0.639], [-1.278, 5.42, 0.639], [1.278, 5.42, 0.639], [1.278, 0.903, 1.916], [-1.278, 0.903, 1.916], [-1.278, 4.517, 1.916], [1.278, 4.517, 1.916], [2.555, 3.613, 1.916], [0.0, 3.613, 1.916], [-5.11, 3.613, 1.916], [-2.555, 3.613, 1.916], [2.555, 2.71, 3.194], [0.0, 2.71, 3.194], [0.0, 6.323, 3.194], [-2.555, 2.71, 3.194], [-1.278, 1.807, 3.194], [1.278, 5.42, 3.194], [1.278, 1.807, 3.194], [-1.278, 5.42, 3.194], [-1.284, 0.9, 4.464], [-1.282, 4.511, 4.468], [2.553, 3.61, 4.458], [-0.001, 3.615, 4.456], [1.276, 4.516, 4.472], [-0.004, -0.005, 4.47], [-2.559, 3.608, 4.463], [1.274, 0.901, 4.475], [1.277, 1.81, 5.715], [-1.286, 1.8, 5.722], [2.553, 2.704, 5.738], [-1.28, 5.414, 5.728], [-0.006, 2.699, 5.735], [1.272, 5.414, 5.734], [-0.005, 6.316, 5.756], [-2.563, 2.705, 5.754], [-0.005, 3.61, 6.997], [1.271, 4.479, 7.025], [-1.278, 4.481, 7.038], [-1.273, 0.878, 7.046], [2.559, 3.605, 7.04], [-0.004, 0.001, 7.053], [1.273, 0.889, 7.061], [-2.557, 3.611, 7.056], [1.293, 1.989, 8.09], [-1.285, 1.937, 8.122], [-1.285, 5.535, 8.164], [1.259, 5.484, 8.208], [-2.555, 2.636, 8.265], [2.554, 2.655, 8.267], [-0.011, 6.289, 8.283], [-0.002, 2.663, 8.297], [0.009, 4.112, 9.641], [2.437, 5.357, 10.016], [0.151, 6.436, 10.305], [-1.667, 5.013, 10.94], [1.156, 1.557, 11.23], [-1.095, 0.755, 11.323], [1.441, 3.811, 11.344], [-0.913, 2.972, 11.674], [-3.226, 3.074, 11.782], [0.064, 5.245, 12.513], [2.96, 2.853, 12.765], [1.098, 1.42, 13.473], [-1.185, 1.495, 13.707], [-1.038, 3.748, 13.852], [1.633, 4.276, 13.95], [-3.326, 2.91, 14.096], [-0.506, 6.619, 14.345], [-2.349, 5.182, 15.022], [0.543, 2.787, 15.339], [-1.29, 1.349, 15.988], [1.518, 5.026, 16.246], [-3.482, 3.681, 16.352], [-0.8, 4.209, 16.45], [-0.645, 6.463, 16.627], [2.176, 2.896, 16.969], [0.35, 1.456, 17.605], [-1.962, 2.716, 17.797], [1.331, 4.888, 18.52]]}, "structure_relaxed_in_r2scan": {"lattice_angstrom": [[5.11, 3.613, 0.0], [-5.11, 3.613, 0.0], [-0.688, -2.969, 30.139]], "species": ["Ni", "Si", "Si", "Si", "Ni", "Ni", "Ni", "Si", "Si", "Si", "Ni", "Ni", "N", "N", "B", "N", "B", "N", "B", "B", "N", "N", "N", "B", "B", "B", "B", "N", "N", "N", "B", "N", "B", "B", "N", "B", "N", "N", "N", "N", "B", "B", "B", "B", "N", "N", "N", "N", "B", "B", "B", "B", "N", "N", "N", "N", "B", "B", "B", "B", "N", "N", "N", "N", "B", "B", "B", "B", "N", "N", "N", "N", "B", "B", "B", "B", "N", "N", "N", "N", "B", "B", "B", "B", "N", "N", "B", "B", "N", "B", "B", "N", "B", "B", "N", "B", "N", "B", "N", "N", "B", "N", "N", "N", "B", "B", "N", "B", "B", "B", "B", "B", "N", "N", "N", "N", "Ni", "Ni", "Ni", "Si", "Ni", "Si", "Si", "Ni", "Si", "Ni", "Ni", "Si", "Ni", "Si", "Si", "Ni", "Si", "Ni", "Ni", "Si", "Ni", "Si", "Si", "Ni", "Si", "Ni", "Ni", "Si"], "cartesian_positions_angstrom": [[-0.262, 0.604, -11.51], [-0.076, 2.784, -11.189], [2.608, 3.289, -10.887], [0.384, 5.748, -10.838], [-2.39, 1.96, -10.845], [-1.399, 4.229, -10.048], [1.408, 1.774, -9.574], [-0.463, 0.509, -9.225], [-2.945, 3.274, -8.774], [0.242, 3.451, -8.671], [0.248, 5.63, -8.675], [2.53, 4.079, -8.559], [-0.013, 2.658, -7.029], [2.575, 2.697, -7.008], [-1.319, 1.793, -7.032], [-2.566, 2.704, -7.009], [1.316, 1.894, -6.98], [0.007, 6.258, -6.883], [1.274, 5.436, -6.917], [-1.256, 5.551, -6.859], [1.288, 0.905, -5.785], [-1.281, 4.49, -5.759], [3.822, 4.506, -5.756], [0.005, 0.029, -5.765], [-2.555, 3.619, -5.77], [-0.011, 3.592, -5.748], [2.554, 3.608, -5.745], [1.272, 4.475, -5.73], [-0.005, 2.696, -4.466], [-2.559, 2.716, -4.476], [-1.289, 1.806, -4.476], [2.557, 2.707, -4.461], [1.284, 1.808, -4.473], [1.276, 5.421, -4.461], [0.001, 6.328, -4.459], [-1.276, 5.428, -4.454], [1.278, 4.517, -3.194], [-1.278, 4.517, -3.194], [-1.278, 0.903, -3.194], [1.278, 0.903, -3.194], [-2.555, 3.613, -3.194], [0.0, 0.0, -3.194], [0.0, 3.613, -3.194], [2.555, 3.613, -3.194], [-2.555, 2.71, -1.916], [0.0, 6.323, -1.916], [0.0, 2.71, -1.916], [2.555, 2.71, -1.916], [-1.278, 5.42, -1.916], [1.278, 1.807, -1.916], [1.278, 5.42, -1.916], [-1.278, 1.807, -1.916], [-1.278, 4.517, -0.639], [1.278, 0.903, -0.639], [1.278, 4.517, -0.639], [-1.278, 0.903, -0.639], [-5.11, 3.613, -0.639], [2.555, 3.613, -0.639], [-2.555, 3.613, -0.639], [0.0, 3.613, -0.639], [0.0, 6.323, 0.639], [2.555, 2.71, 0.639], [-2.555, 2.71, 0.639], [0.0, 2.71, 0.639], [1.278, 1.807, 0.639], [-1.278, 1.807, 0.639], [-1.278, 5.42, 0.639], [1.278, 5.42, 0.639], [1.278, 0.903, 1.916], [-1.278, 0.903, 1.916], [-1.278, 4.517, 1.916], [1.278, 4.517, 1.916], [2.555, 3.613, 1.916], [0.0, 3.613, 1.916], [-5.11, 3.613, 1.916], [-2.555, 3.613, 1.916], [2.555, 2.71, 3.194], [0.0, 2.71, 3.194], [0.0, 6.323, 3.194], [-2.555, 2.71, 3.194], [-1.278, 1.807, 3.194], [1.278, 5.42, 3.194], [1.278, 1.807, 3.194], [-1.278, 5.42, 3.194], [-1.277, 0.905, 4.472], [-1.281, 4.516, 4.471], [2.554, 3.619, 4.468], [-0.002, 3.618, 4.466], [1.274, 4.521, 4.468], [0.001, -0.001, 4.478], [-2.56, 3.618, 4.474], [1.276, 0.908, 4.474], [1.282, 1.823, 5.729], [-1.287, 1.819, 5.736], [2.554, 2.72, 5.733], [-1.284, 5.429, 5.749], [-0.005, 2.712, 5.734], [1.275, 5.431, 5.747], [-0.004, 6.332, 5.753], [-2.559, 2.726, 5.75], [-0.004, 3.631, 7.016], [1.266, 4.502, 7.011], [-1.277, 4.507, 7.042], [-1.276, 0.905, 7.044], [2.551, 3.624, 7.058], [-0.005, 0.026, 7.066], [1.271, 0.909, 7.055], [-2.557, 3.636, 7.076], [1.29, 2.008, 8.089], [-1.288, 1.962, 8.123], [-1.278, 5.527, 8.243], [1.239, 5.481, 8.219], [-2.563, 2.642, 8.278], [2.548, 2.676, 8.269], [-0.008, 6.324, 8.269], [-0.002, 2.697, 8.296], [0.035, 4.124, 9.705], [2.433, 5.29, 10.019], [0.168, 6.426, 10.283], [-1.704, 4.9, 10.867], [1.146, 1.482, 11.289], [-1.086, 0.69, 11.333], [1.469, 3.712, 11.314], [-0.932, 2.885, 11.676], [-3.234, 2.999, 11.772], [0.071, 5.129, 12.466], [2.962, 2.749, 12.738], [1.08, 1.302, 13.518], [-1.2, 1.374, 13.737], [-1.035, 3.634, 13.832], [1.622, 4.161, 13.931], [-3.336, 2.79, 14.105], [-0.514, 6.487, 14.321], [-2.347, 5.044, 15.03], [0.54, 2.687, 15.344], [-1.274, 1.215, 16.017], [1.535, 4.883, 16.256], [-3.475, 3.539, 16.353], [-0.809, 4.091, 16.454], [-0.627, 6.338, 16.621], [2.193, 2.753, 16.949], [0.38, 1.31, 17.631], [-1.966, 2.594, 17.818], [1.361, 4.758, 18.54]]}}, {"contact_face": "(010)", "contact_strains_percent": [4.0, -6.3], "area_angstrom2": 55.4, "formula": "B96N96Ni36Si36", "electron_barrier_eV": 3.14, "hole_barrier_eV": 2.64, "interface_energy_J_per_m2": 3.88, "k_mesh": [4, 4, 1], "largest_force_eV_per_angstrom": 0.311, "relaxation_settled": true, "thickest_mixed_layer_angstrom": 0.0, "contact_atoms": 72, "contact_atoms_over_3.6_angstrom_from_the_semiconductors": 44, "structure_from_the_learned_potential": {"lattice_angstrom": [[0.0, 7.227, 0.0], [-7.665, 0.0, 0.0], [-2.549, 1.809, 36.301]], "species": ["Si", "Ni", "Si", "Ni", "Si", "Si", "Ni", "Ni", "Ni", "Si", "Ni", "Ni", "Si", "Si", "Si", "Ni", "N", "B", "N", "B", "N", "N", "N", "N", "B", "B", "B", "B", "N", "B", "B", "B", "N", "N", "N", "N", "B", "B", "N", "B", "N", "N", "B", "B", "N", "N", "N", "N", "B", "B", "B", "B", "B", "B", "B", "B", "N", "N", "B", "N", "N", "B", "N", "N", "B", "N", "B", "B", "N", "B", "N", "N", "B", "B", "N", "N", "N", "N", "N", "N", "N", "N", "B", "B", "B", "B", "B", "B", "N", "N", "N", "N", "N", "N", "B", "B", "B", "B", "B", "B", "N", "N", "N", "N", "N", "N", "B", "B", "B", "B", "B", "B", "N", "N", "N", "N", "N", "N", "B", "B", "B", "B", "B", "B", "N", "N", "N", "N", "N", "N", "B", "B", "B", "B", "B", "B", "N", "N", "N", "N", "N", "N", "B", "B", "B", "B", "B", "B", "N", "B", "N", "N", "N", "N", "B", "N", "B", "B", "B", "B", "B", "N", "N", "N", "B", "B", "N", "N", "B", "N", "B", "B", "B", "B", "N", "B", "N", "B", "N", "N", "B", "B", "N", "N", "B", "N", "B", "N", "N", "N", "B", "B", "N", "B", "B", "N", "B", "B", "B", "B", "N", "N", "N", "N", "B", "N", "B", "N", "Ni", "Si", "Si", "Si", "Ni", "Ni", "Si", "Ni", "Ni", "Si", "Si", "Ni", "Ni", "Si", "Ni", "Si", "Ni", "Ni", "Si", "Si", "Si", "Si", "Ni", "Ni", "Si", "Si", "Ni", "Ni", "Si", "Si", "Ni", "Ni", "Ni", "Ni", "Si", "Si", "Si", "Si", "Ni", "Ni", "Si", "Si", "Ni", "Ni", "Si", "Si", "Ni", "Ni", "Ni", "Ni", "Si", "Si", "Si", "Si", "Ni", "Ni"], "cartesian_positions_angstrom": [[-5.34, 5.693, -13.081], [-3.038, 5.884, -13.043], [-1.431, 2.185, -13.013], [-6.807, 2.334, -13.005], [-0.853, 4.99, -12.98], [-4.597, 1.349, -12.991], [-4.382, 3.582, -12.997], [-0.623, 0.014, -12.888], [-6.888, 5.725, -11.428], [-6.667, 0.796, -11.371], [-4.646, 7.046, -11.377], [-2.996, 2.096, -11.373], [-2.998, 4.392, -11.312], [-2.354, 7.177, -11.283], [-5.832, 3.63, -11.266], [-0.593, 3.655, -11.238], [-5.222, 2.688, -9.611], [-3.744, 5.409, -9.585], [-2.439, 6.322, -9.564], [-6.502, 1.784, -9.559], [-5.022, 6.254, -9.549], [-7.616, 6.23, -9.498], [-0.098, 2.687, -9.516], [-2.626, 2.637, -9.472], [-3.903, 1.897, -9.466], [-6.323, 5.501, -9.45], [-1.201, 5.462, -9.439], [-1.338, 1.963, -9.326], [-3.858, 0.874, -8.331], [-7.651, -0.009, -8.293], [-5.1, -0.033, -8.32], [-5.126, 3.606, -8.318], [-3.823, 4.491, -8.3], [-1.281, 0.882, -8.304], [-6.395, 0.864, -8.302], [-6.379, 4.485, -8.31], [-2.545, 0.002, -8.3], [-0.009, 3.607, -8.279], [-1.287, 4.492, -8.277], [-2.579, 3.625, -8.263], [-5.111, 2.698, -7.04], [-2.562, 6.324, -7.026], [-3.841, 5.415, -7.015], [-6.388, 1.79, -7.017], [-5.117, 6.313, -7.016], [-0.003, 6.316, -7.009], [-2.558, 2.698, -7.001], [-7.664, 2.702, -7.006], [-6.39, 5.415, -7.01], [-3.84, 1.798, -7.014], [-1.28, 5.428, -6.988], [-1.271, 1.812, -6.976], [-5.108, 3.607, -5.747], [-2.555, 3.614, -5.731], [-5.118, -0.009, -5.743], [-2.56, -0.003, -5.74], [-3.832, 4.507, -5.742], [-3.842, 0.889, -5.749], [-7.66, -0.006, -5.732], [-6.387, 0.895, -5.741], [-6.389, 4.506, -5.747], [-0.0, 3.605, -5.732], [-1.278, 0.893, -5.733], [-1.28, 4.511, -5.735], [-3.836, 5.416, -4.463], [-5.114, 2.704, -4.475], [-3.833, 1.804, -4.466], [-6.388, 1.8, -4.461], [-2.554, 2.706, -4.472], [-1.277, 5.42, -4.458], [-7.664, 6.319, -4.465], [-5.112, 6.32, -4.473], [-1.275, 1.805, -4.453], [-6.387, 5.414, -4.464], [0.002, 2.704, -4.464], [-2.56, 6.32, -4.473], [-1.278, 4.517, -3.194], [-1.278, 0.903, -3.194], [-6.387, 4.517, -3.194], [-6.387, 0.903, -3.194], [-3.832, 4.517, -3.194], [-3.832, 0.903, -3.194], [0.0, 0.0, -3.194], [0.0, 3.613, -3.194], [-5.11, 0.0, -3.194], [-5.11, 3.613, -3.194], [-2.555, 0.0, -3.194], [-2.555, 3.613, -3.194], [0.0, 6.323, -1.916], [0.0, 2.71, -1.916], [-5.11, 6.323, -1.916], [-5.11, 2.71, -1.916], [-2.555, 6.323, -1.916], [-2.555, 2.71, -1.916], [-6.387, 1.807, -1.916], [-6.387, 5.42, -1.916], [-3.832, 1.807, -1.916], [-3.832, 5.42, -1.916], [-1.278, 1.807, -1.916], [-1.278, 5.42, -1.916], [-6.387, 0.903, -0.639], [-6.387, 4.517, -0.639], [-3.832, 0.903, -0.639], [-3.832, 4.517, -0.639], [-1.278, 0.903, -0.639], [-1.278, 4.517, -0.639], [-5.11, 3.613, -0.639], [-5.11, 7.227, -0.639], [-2.555, 3.613, -0.639], [-2.555, 7.227, -0.639], [0.0, 3.613, -0.639], [0.0, 7.227, -0.639], [-5.11, 2.71, 0.639], [-5.11, 6.323, 0.639], [-2.555, 2.71, 0.639], [-2.555, 6.323, 0.639], [-7.665, 2.71, 0.639], [-7.665, 6.323, 0.639], [-3.832, 5.42, 0.639], [-3.832, 1.807, 0.639], [-1.278, 5.42, 0.639], [-1.278, 1.807, 0.639], [-6.387, 5.42, 0.639], [-6.387, 1.807, 0.639], [-3.832, 4.517, 1.916], [-3.832, 0.903, 1.916], [-1.278, 4.517, 1.916], [-1.278, 0.903, 1.916], [-6.387, 4.517, 1.916], [-6.387, 0.903, 1.916], [-2.555, 0.0, 1.916], [-2.555, 3.613, 1.916], [0.0, 0.0, 1.916], [0.0, 3.613, 1.916], [-5.11, 0.0, 1.916], [-5.11, 3.613, 1.916], [-2.555, 6.323, 3.194], [-2.555, 2.71, 3.194], [0.0, 6.323, 3.194], [0.0, 2.71, 3.194], [-5.11, 6.323, 3.194], [-5.11, 2.71, 3.194], [-1.278, 1.807, 3.194], [-1.278, 5.42, 3.194], [-6.387, 1.807, 3.194], [-6.387, 5.42, 3.194], [-3.832, 1.807, 3.194], [-3.832, 5.42, 3.194], [-1.277, 0.903, 4.469], [0.004, 0.005, 4.455], [-1.277, 4.512, 4.473], [-6.382, 0.902, 4.465], [-3.828, 4.514, 4.47], [-6.383, 4.513, 4.469], [-5.102, 3.611, 4.46], [-3.831, 0.895, 4.472], [0.004, 3.614, 4.462], [-2.552, -0.004, 4.463], [-5.107, -0.006, 4.463], [-2.554, 3.61, 4.464], [-1.277, 1.812, 5.725], [0.002, 6.317, 5.732], [-5.103, 6.315, 5.741], [-5.104, 2.698, 5.74], [-1.277, 5.42, 5.738], [-6.385, 1.803, 5.732], [-0.001, 2.704, 5.736], [-2.558, 6.314, 5.749], [-6.38, 5.418, 5.737], [-2.554, 2.7, 5.741], [-3.825, 1.795, 5.746], [-3.833, 5.408, 5.746], [0.007, 0.005, 6.977], [0.006, 3.621, 6.994], [-6.384, 0.9, 7.005], [-5.105, 3.609, 7.003], [-1.276, 0.902, 6.997], [-2.555, -0.004, 7.011], [-3.835, 4.511, 7.025], [-6.381, 4.514, 7.014], [-5.107, -0.017, 7.017], [-2.562, 3.612, 7.011], [-1.281, 4.517, 7.022], [-3.83, 0.891, 7.04], [-1.294, 1.825, 8.267], [-0.0, 2.696, 8.295], [-6.393, 1.803, 8.282], [0.002, 6.3, 8.301], [-2.539, 2.696, 8.302], [-5.11, 6.298, 8.31], [-6.364, 5.415, 8.306], [-3.843, 1.807, 8.315], [-5.1, 2.679, 8.3], [-1.265, 5.428, 8.297], [-3.815, 5.397, 8.327], [-2.574, 6.304, 8.328], [-0.054, 0.154, 9.321], [-7.582, 3.678, 9.448], [-5.039, 3.692, 9.448], [-2.614, 0.103, 9.463], [-1.334, 0.84, 9.48], [-6.326, 4.428, 9.511], [-6.486, 0.886, 9.518], [-3.744, 4.456, 9.554], [-5.216, -0.004, 9.565], [-1.161, 4.528, 9.564], [-2.465, 3.615, 9.587], [-3.93, 0.899, 9.616], [-6.969, 1.852, 11.24], [-4.548, 1.83, 11.269], [-1.072, 5.374, 11.284], [-1.707, 2.585, 11.306], [-3.367, 5.256, 11.379], [-1.728, 0.283, 11.376], [-5.394, 6.223, 11.369], [-5.6, 3.923, 11.432], [-7.009, 5.436, 12.885], [-7.234, 3.186, 12.977], [-3.32, 6.777, 12.995], [-3.096, 1.782, 12.995], [-5.525, 0.534, 13.001], [-0.15, 0.384, 13.011], [-1.752, 4.08, 13.038], [-4.053, 3.894, 13.08], [-6.979, 1.756, 14.747], [-3.154, 5.363, 14.767], [-1.522, 2.61, 14.741], [-5.384, 6.25, 14.706], [-4.666, 1.93, 14.742], [-0.819, 5.535, 14.707], [-1.772, 0.396, 14.743], [-5.637, 4.031, 14.736], [-3.367, 6.845, 16.447], [-7.195, 3.23, 16.451], [-5.563, 0.486, 16.442], [-1.726, 4.098, 16.44], [-0.211, 0.306, 16.439], [-4.053, 3.924, 16.442], [-3.109, 1.834, 16.446], [-6.94, 5.444, 16.44], [-6.987, 1.749, 18.151], [-3.154, 5.363, 18.146], [-1.531, 2.63, 18.15], [-5.364, 6.244, 18.15], [-4.671, 1.926, 18.154], [-0.838, 5.539, 18.148], [-1.776, 0.41, 18.147], [-5.609, 4.024, 18.154], [-3.363, 6.843, 19.847], [-7.199, 3.23, 19.851], [-5.56, 0.486, 19.86], [-1.731, 4.098, 19.857], [-0.221, 0.31, 19.859], [-4.043, 3.919, 19.862], [-3.107, 1.831, 19.861], [-6.942, 5.446, 19.856], [-6.986, 1.749, 21.533], [-3.147, 5.37, 21.551], [-1.55, 2.635, 21.594], [-5.355, 6.223, 21.558], [-4.651, 1.921, 21.595], [-0.835, 5.541, 21.56], [-1.806, 0.415, 21.564], [-5.603, 4.008, 21.559]]}, "structure_relaxed_in_r2scan": {"lattice_angstrom": [[0.0, 7.227, 0.0], [-7.665, 0.0, 0.0], [-2.562, 1.795, 36.248]], "species": ["Si", "Ni", "Si", "Ni", "Si", "Si", "Ni", "Ni", "Ni", "Si", "Ni", "Ni", "Si", "Si", "Si", "Ni", "N", "B", "N", "B", "N", "N", "N", "N", "B", "B", "B", "B", "N", "B", "B", "B", "N", "N", "N", "N", "B", "B", "N", "B", "N", "N", "B", "B", "N", "N", "N", "N", "B", "B", "B", "B", "B", "B", "B", "B", "N", "N", "B", "N", "N", "B", "N", "N", "B", "N", "B", "B", "N", "B", "N", "N", "B", "B", "N", "N", "N", "N", "N", "N", "N", "N", "B", "B", "B", "B", "B", "B", "N", "N", "N", "N", "N", "N", "B", "B", "B", "B", "B", "B", "N", "N", "N", "N", "N", "N", "B", "B", "B", "B", "B", "B", "N", "N", "N", "N", "N", "N", "B", "B", "B", "B", "B", "B", "N", "N", "N", "N", "N", "N", "B", "B", "B", "B", "B", "B", "N", "N", "N", "N", "N", "N", "B", "B", "B", "B", "B", "B", "N", "B", "N", "N", "N", "N", "B", "N", "B", "B", "B", "B", "B", "N", "N", "N", "B", "B", "N", "N", "B", "N", "B", "B", "B", "B", "N", "B", "N", "B", "N", "N", "B", "B", "N", "N", "B", "N", "B", "N", "N", "N", "B", "B", "N", "B", "B", "N", "B", "B", "B", "B", "N", "N", "N", "N", "B", "N", "B", "N", "Ni", "Si", "Si", "Si", "Ni", "Ni", "Si", "Ni", "Ni", "Si", "Si", "Ni", "Ni", "Si", "Ni", "Si", "Ni", "Ni", "Si", "Si", "Si", "Si", "Ni", "Ni", "Si", "Si", "Ni", "Ni", "Si", "Si", "Ni", "Ni", "Ni", "Ni", "Si", "Si", "Si", "Si", "Ni", "Ni", "Si", "Si", "Ni", "Ni", "Si", "Si", "Ni", "Ni", "Ni", "Ni", "Si", "Si", "Si", "Si", "Ni", "Ni"], "cartesian_positions_angstrom": [[-5.276, 5.743, -13.041], [-2.984, 5.932, -13.041], [-1.38, 2.234, -13.026], [-6.774, 2.406, -13.006], [-0.816, 5.059, -12.982], [-4.57, 1.418, -12.978], [-4.343, 3.622, -13.009], [-0.588, 0.074, -12.897], [-6.859, 5.788, -11.436], [-6.638, 0.852, -11.394], [-4.614, 7.154, -11.374], [-2.866, 2.139, -11.36], [-3.009, 4.431, -11.305], [-2.336, 7.206, -11.263], [-5.805, 3.695, -11.244], [-0.612, 3.728, -11.248], [-5.22, 2.732, -9.623], [-3.743, 5.424, -9.59], [-2.426, 6.335, -9.576], [-6.507, 1.812, -9.582], [-5.014, 6.28, -9.555], [-7.594, 6.248, -9.527], [-0.11, 2.706, -9.525], [-2.64, 2.673, -9.468], [-3.908, 1.908, -9.498], [-6.304, 5.504, -9.464], [-1.184, 5.453, -9.482], [-1.357, 1.963, -9.373], [-3.851, 0.9, -8.333], [-7.641, 0.004, -8.333], [-5.091, -0.006, -8.336], [-5.128, 3.627, -8.319], [-3.823, 4.52, -8.294], [-1.28, 0.894, -8.312], [-6.392, 0.895, -8.316], [-6.38, 4.502, -8.3], [-2.54, 0.017, -8.32], [-0.016, 3.622, -8.295], [-1.281, 4.516, -8.281], [-2.58, 3.649, -8.284], [-5.109, 2.705, -7.036], [-2.56, 6.333, -7.031], [-3.841, 5.425, -7.024], [-6.388, 1.799, -7.034], [-5.115, 6.325, -7.021], [-0.0, 6.325, -7.02], [-2.553, 2.709, -7.008], [-7.665, 2.71, -7.01], [-6.388, 5.424, -7.012], [-3.834, 1.81, -7.023], [-1.28, 5.434, -7.009], [-1.273, 1.814, -6.999], [-5.111, 3.616, -5.753], [-2.556, 3.617, -5.74], [-5.115, 0.002, -5.75], [-2.559, 0.006, -5.752], [-3.834, 4.519, -5.742], [-3.836, 0.906, -5.75], [-7.663, 0.0, -5.748], [-6.39, 0.906, -5.748], [-6.39, 4.518, -5.742], [-0.001, 3.617, -5.742], [-1.277, 0.905, -5.741], [-1.28, 4.523, -5.741], [-3.833, 5.424, -4.468], [-5.111, 2.711, -4.474], [-3.834, 1.809, -4.469], [-6.388, 1.808, -4.471], [-2.556, 2.712, -4.467], [-1.278, 5.423, -4.467], [-7.666, 6.326, -4.468], [-5.112, 6.325, -4.47], [-1.278, 1.81, -4.464], [-6.388, 5.423, -4.466], [-0.001, 2.713, -4.468], [-2.555, 6.328, -4.473], [-1.278, 4.517, -3.194], [-1.278, 0.903, -3.194], [-6.387, 4.517, -3.194], [-6.387, 0.903, -3.194], [-3.832, 4.517, -3.194], [-3.832, 0.903, -3.194], [0.0, 0.0, -3.194], [0.0, 3.613, -3.194], [-5.11, 0.0, -3.194], [-5.11, 3.613, -3.194], [-2.555, 0.0, -3.194], [-2.555, 3.613, -3.194], [0.0, 6.323, -1.916], [0.0, 2.71, -1.916], [-5.11, 6.323, -1.916], [-5.11, 2.71, -1.916], [-2.555, 6.323, -1.916], [-2.555, 2.71, -1.916], [-6.387, 1.807, -1.916], [-6.387, 5.42, -1.916], [-3.832, 1.807, -1.916], [-3.832, 5.42, -1.916], [-1.278, 1.807, -1.916], [-1.278, 5.42, -1.916], [-6.387, 0.903, -0.639], [-6.387, 4.517, -0.639], [-3.832, 0.903, -0.639], [-3.832, 4.517, -0.639], [-1.278, 0.903, -0.639], [-1.278, 4.517, -0.639], [-5.11, 3.613, -0.639], [-5.11, 7.227, -0.639], [-2.555, 3.613, -0.639], [-2.555, 7.227, -0.639], [0.0, 3.613, -0.639], [0.0, 7.227, -0.639], [-5.11, 2.71, 0.639], [-5.11, 6.323, 0.639], [-2.555, 2.71, 0.639], [-2.555, 6.323, 0.639], [-7.665, 2.71, 0.639], [-7.665, 6.323, 0.639], [-3.832, 5.42, 0.639], [-3.832, 1.807, 0.639], [-1.278, 5.42, 0.639], [-1.278, 1.807, 0.639], [-6.387, 5.42, 0.639], [-6.387, 1.807, 0.639], [-3.832, 4.517, 1.916], [-3.832, 0.903, 1.916], [-1.278, 4.517, 1.916], [-1.278, 0.903, 1.916], [-6.387, 4.517, 1.916], [-6.387, 0.903, 1.916], [-2.555, 0.0, 1.916], [-2.555, 3.613, 1.916], [0.0, 0.0, 1.916], [0.0, 3.613, 1.916], [-5.11, 0.0, 1.916], [-5.11, 3.613, 1.916], [-2.555, 6.323, 3.194], [-2.555, 2.71, 3.194], [0.0, 6.323, 3.194], [0.0, 2.71, 3.194], [-5.11, 6.323, 3.194], [-5.11, 2.71, 3.194], [-1.278, 1.807, 3.194], [-1.278, 5.42, 3.194], [-6.387, 1.807, 3.194], [-6.387, 5.42, 3.194], [-3.832, 1.807, 3.194], [-3.832, 5.42, 3.194], [-1.276, 0.902, 4.463], [-0.002, -0.002, 4.466], [-1.277, 4.518, 4.469], [-6.393, 0.901, 4.463], [-3.834, 4.515, 4.466], [-6.388, 4.513, 4.465], [-5.109, 3.613, 4.468], [-3.827, 0.898, 4.47], [-0.002, 3.612, 4.47], [-2.551, -0.003, 4.473], [-5.11, 0.003, 4.469], [-2.555, 3.615, 4.469], [-1.282, 1.804, 5.738], [0.005, 6.316, 5.74], [-5.11, 6.323, 5.742], [-5.106, 2.705, 5.741], [-1.281, 5.424, 5.746], [-6.383, 1.804, 5.738], [-0.002, 2.703, 5.739], [-2.562, 6.318, 5.751], [-6.381, 5.413, 5.746], [-2.558, 2.706, 5.737], [-3.831, 1.8, 5.751], [-3.839, 5.413, 5.75], [0.008, 0.003, 6.996], [-0.007, 3.619, 7.006], [-6.384, 0.9, 7.006], [-5.112, 3.618, 7.007], [-1.272, 0.898, 7.006], [-2.554, -0.002, 7.021], [-3.83, 4.507, 7.018], [-6.395, 4.514, 7.02], [-5.106, -0.011, 7.03], [-2.555, 3.61, 7.021], [-1.282, 4.528, 7.025], [-3.828, 0.894, 7.036], [-1.297, 1.836, 8.282], [0.003, 2.702, 8.28], [-6.398, 1.806, 8.296], [0.003, 6.306, 8.307], [-2.543, 2.705, 8.29], [-5.109, 6.309, 8.311], [-6.357, 5.418, 8.333], [-3.848, 1.814, 8.319], [-5.1, 2.691, 8.294], [-1.26, 5.43, 8.318], [-3.812, 5.403, 8.334], [-2.573, 6.311, 8.328], [-0.078, 0.147, 9.37], [-7.57, 3.641, 9.48], [-5.026, 3.688, 9.461], [-2.631, 0.093, 9.493], [-1.362, 0.856, 9.463], [-6.315, 4.434, 9.525], [-6.498, 0.89, 9.524], [-3.734, 4.461, 9.551], [-5.23, -0.002, 9.579], [-1.148, 4.522, 9.574], [-2.462, 3.607, 9.588], [-3.943, 0.916, 9.62], [-7.002, 1.912, 11.246], [-4.53, 1.88, 11.241], [-1.062, 5.39, 11.261], [-1.735, 2.616, 11.304], [-3.339, 5.335, 11.372], [-1.589, 0.324, 11.356], [-5.362, 6.262, 11.39], [-5.584, 3.971, 11.433], [-6.979, 5.485, 12.894], [-7.205, 3.243, 12.98], [-3.295, 6.827, 12.976], [-3.069, 1.806, 13.006], [-5.499, 0.589, 13.004], [-0.106, 0.418, 13.023], [-1.71, 4.114, 13.039], [-4.003, 3.926, 13.039], [-6.971, 1.799, 14.742], [-3.16, 5.395, 14.744], [-1.516, 2.638, 14.72], [-5.385, 6.276, 14.674], [-4.651, 1.965, 14.718], [-0.813, 5.572, 14.683], [-1.761, 0.423, 14.742], [-5.593, 4.057, 14.726], [-3.331, 6.877, 16.422], [-7.162, 3.274, 16.426], [-5.526, 0.508, 16.418], [-1.691, 4.127, 16.425], [-0.187, 0.336, 16.42], [-4.025, 3.958, 16.426], [-3.104, 1.868, 16.434], [-6.924, 5.482, 16.42], [-6.983, 1.786, 18.121], [-3.15, 5.4, 18.124], [-1.519, 2.655, 18.124], [-5.352, 6.268, 18.122], [-4.664, 1.963, 18.132], [-0.832, 5.576, 18.115], [-1.758, 0.443, 18.119], [-5.59, 4.056, 18.127], [-3.331, 6.886, 19.82], [-7.165, 3.264, 19.824], [-5.525, 0.513, 19.822], [-1.694, 4.121, 19.829], [-0.193, 0.344, 19.82], [-4.021, 3.949, 19.826], [-3.092, 1.868, 19.827], [-6.937, 5.481, 19.813], [-6.995, 1.781, 21.502], [-3.141, 5.412, 21.504], [-1.555, 2.661, 21.572], [-5.351, 6.25, 21.526], [-4.648, 1.958, 21.563], [-0.821, 5.577, 21.528], [-1.763, 0.442, 21.521], [-5.595, 4.035, 21.504]]}}], "notes_on_the_results": {"notes": ["the search could add or remove atoms at the chemical potentials given, as if from a reservoir, and the interface energy includes what that gained; had the two crystals been their only source, with pure elements left over, the same cells would give 4.06 J/m², or less if those elements reacted in turn"]}, "run_times": ["structure search with the learned potential PET-MAD, 3 runs (144 to 264 atoms): 1,012 to 1,678 s each on 16 vCPUs (AMD EPYC).", "r²SCAN relaxation in our DFT code, 3 runs (144 to 264 atoms): 207 to 1,704 s each on 16 vCPUs (Intel Xeon).", "r²SCAN single point in our DFT code (250 atoms): 3,712 s on 16 vCPUs (Intel Xeon).", "r²SCAN single point in our DFT code, 2 runs (144 to 264 atoms): 84 to 229 s each on 16 vCPUs (Intel Xeon)."]}